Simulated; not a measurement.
{"film": "amorphous In–Ga–Zn oxide (In:Ga:Zn = 1:2:1)", "defect": "one added H", "method": "Plane-wave PAW DFT in VASP 6.6.1, with the potentials In_d, Ga_d_GW, Zn, O and H, at 450 eV, in a periodic amorphous cell of about 72 metal atoms, made self-consistent at the one k-point (¼, ¼, ¼). Each run begins with a rough one in PBEsol, which in a charged cell gives a BRMIX warning, as it starts from neutral atoms. Every run is a single point at a structure that r²SCAN relaxed in our DFT code, in a cell that a learned potential had quenched. A defect's structure is a minimum from a search about one site. It needn't be the lowest there, nor its charge the stable one. The cell has one defect for about 100 O, and a uniform background cancels any charge. Its O are matched to the perfect film's by the least movement, which also names any vacant site, and a distance from the defect is from the nearest of that site and its H. r²SCAN and LAK are meta-GGAs, and HSE06 is a screened hybrid. A shift is a core electron's binding energy, as XPS sees it, less its element's mean in the perfect cell. An initial-state shift has no hole, and is that of the depth of r²SCAN's 1s level, for the metals too. A shift with the hole comes from the cost in total energy of taking an electron from one atom's O 1s, In 3d, Ga 2p or Zn 2p shell and out of the cell, while the valence electrons relax, without spin, and the atoms and the other core electrons are held. That cost less the 1s level's depth is set against its mean over eight O, or two atoms of that metal, drawn at random from the perfect cell, and the difference is added to the initial-state shift. A defect's cell is aligned with the perfect one on the levels of the half of the atoms that lie furthest from the defect. The atoms described are any hydroxyl's O, the nearest metal to any H on metal and, where electrons are trapped, the nearby metal or pair of metals whose spheres gain most s electrons in r²SCAN. Beside an H, those must also match the metals that hold the electrons in our DFT code. If that leaves no O or no metal, the most changed one is added, which is that within 4 Å whose 1s level the defect moves most, up or down. In, Ga and Zn count as bonded to O within 2.65, 2.35 and 2.5 Å, and to H within 2.45, 2.2 and 2.25, and H to O within 1.3.", "film's_making": "The film is modelled by 8 cubic, periodic and stoichiometric cells of 171 atoms, with no surface and no hydrogen of their own. A learned potential cooled each from a melt, at 10 K/ps from 1,900 to 700 K, at no pressure. r²SCAN relaxed the cells to zero pressure, though a cube keeps a shear stress of about 1 GPa, and aged them: it put a vacancy (neutral, and +2) or a proton at each O, or a hydride beside each metal atom, relaxed, undid that and relaxed again, and kept any form that was over 0.04 eV lower with no O–O or metal–metal bond. A wider search can still find lower ones. A sputtered or ALD film isn't made so, and its structure may differ.", "known_errors": "An initial-state shift can have the wrong sign beside a defect: in our first 450 or so defects, r²SCAN's hole added 0.4 to 1.0 eV at a hydroxyl, and took 0.3 to 1.0 eV from a metal with trapped electrons, 0.2 ± 0.1 from a hydride's metal and 0.1 ± 0.2 from an O beside a vacancy. Beside a charged defect that was alone, with no free carriers, the shifts would be roughly 0.2 eV higher for each positive charge and lower for each negative one, which can be 100% of them, and that isn't added. The few drawn atoms leave the zero of the shifts with a hole unsure by about 0.04 eV, or 8% of a shift of 0.5 eV. In five defects' cells, a cutoff of 600 eV or four k-points moved r²SCAN's shifts by at most 0.01 eV, or 2% of their mean size. Between gases, such shifts were within about 5% of those of PySCF with all electrons, though each metal had only two or three gases. No larger cell was tried, and no second code has repeated a film.", "lab_check": "Against hydroxyls' measured O 1s shifts in eight crystalline hydroxides and oxyhydroxides, r²SCAN's were 14% (0.16 eV) off on average, mostly too small, which passes our bar of 25%. LAK's and HSE06's were 12% off. In amorphous InGaZnO₄, ZnGa₂O₄ and ZnAl₂O₄, seven separations of O 1s from a metal's line, less the same in that metal's own oxide, were 92% (0.23 eV) off in r²SCAN, which misses that bar, though the sources themselves scatter by 0.1 to 0.3 eV. The shifts of metal–metal bonds in GaSe and InSe had the right sign and were 33% too small, but are too few for a test. No shift at a vacancy or a hydride was checked.", "series": "XPS shifts: added H atoms in amorphous In–Ga–Zn oxide (In:Ga:Zn = 1:2:1)", "cell": {"name": "cell 4, site 81", "atoms_with_no_defect": "In18 Ga36 Zn18 O99", "side_Å": 12.97, "film's_density_g/cm³": 5.66}, "charge": "+1", "hydrogen_is": "a hydroxyl", "atoms_within_4_Å_of_the_defect_or_described_below,_by_their_numbers_in_this_cell,_xyz_in_Å": "H 171: 0.00 0.00 0.00; O 158: 0.45 -0.28 0.82; O 105: -0.07 1.17 -1.75; Ga 26: 1.21 1.19 1.69; Zn 62: 1.82 -1.95 0.04; In 8: -0.78 -1.72 1.96; O 138: 2.43 -0.51 -1.22; O 81: -0.03 2.48 1.21; Ga 37: 1.83 1.12 -1.77; In 7: -1.05 2.72 -0.65; O 107: -2.57 -1.27 0.94; O 163: 0.07 -3.02 0.44; O 162: -2.76 1.53 -0.13; Ga 40: -0.86 0.53 -3.32; O 96: 2.14 2.70 -0.79; O 120: -1.80 0.28 3.10; O 150: 3.03 1.11 1.62; In 15: -3.30 0.73 1.66; O 97: 0.90 1.44 3.51; O 164: -2.02 -2.80 -1.85", "atoms": [{"line": "O 1s of atom 158", "is": "a hydroxyl's O", "neighbours_(and_how_many_O_each_metal_has)": "Ga at 1.87 Å (4 O), In at 2.21 Å (6 O), Zn at 2.30 Å (5 O); H at 0.977 Å", "from_the_defect_Å": 0.98, "in_the_perfect_film": "Ga at 1.77 Å (4 O), Zn at 2.01 Å (5 O), In at 2.06 Å (6 O)", "moved_from_there_Å": 0.23, "initial-state_shift_in_r²SCAN_eV": 1.6, "of_which_the_change_from_the_perfect_film_eV": 2.0, "shift_with_the_hole_eV": {"r²SCAN": 2.34, "LAK": 2.46, "HSE06": 2.39}}, {"line": "Ga 2p of atom 26", "is": "the most changed metal within 4 Å", "neighbours": "O at 1.83, 1.85, 1.87 and 1.87 Å; nearest metal Zn at 2.87 Å", "from_the_defect_Å": 2.39, "in_the_perfect_film": "O at 1.77, 1.86, 1.89 and 1.90 Å; nearest metal Zn at 2.91 Å", "moved_from_there_Å": 0.13, "initial-state_shift_in_r²SCAN_eV": 0.84, "of_which_the_change_from_the_perfect_film_eV": 0.62, "shift_with_the_hole_eV": {"r²SCAN": 0.84, "LAK": 0.86, "HSE06": 0.86}}], "other_atoms_within_4_Å": {"columns": "the atom (and its neighbours), its distance from the defect in Å, its initial-state shift in r²SCAN, and the change in that from the perfect film, in eV", "rows": ["O 105 (InGa2) 2.11 0.79 0.34", "Zn 62 (5 O) 2.67 -0.18 0.38", "In 8 (6 O) 2.72 0.06 0.36", "O 138 (Ga2Zn) 2.76 -0.44 0.19", "O 81 (In3Ga) 2.76 0.49 0.10", "Ga 37 (4 O) 2.78 0.09 0.18", "In 7 (6 O) 2.99 0.39 0.15", "O 107 (In3Ga) 3.02 -0.05 0.10", "O 163 (In2GaZn) 3.05 0.06 0.32", "O 162 (In2Ga) 3.16 -0.25 0.05", "Ga 40 (4 O) 3.47 0.06 0.12", "O 96 (InGa2) 3.53 0.34 0.10", "O 120 (In4) 3.60 -0.04 0.06", "O 150 (InGa2) 3.61 0.59 0.21", "In 15 (5 O) 3.77 0.00 0.07", "O 97 (In2GaZn) 3.90 0.73 0.15", "O 164 (In2Ga) 3.92 -0.03 0.09"]}, "initial-state_shifts_in_r²SCAN_of_the_cell's_98_O_other_than_a_hydroxyl's": {"mean_change_from_the_perfect_film_of_the_11_within_4_Å_eV": 0.15, "greatest_eV": {"here": 0.8, "at_the_same_sites_in_the_perfect_film": 0.71}, "number_over_+0.8_eV": {"here": 0, "at_the_same_sites_in_the_perfect_film": 0}}, "rough_addition_to_the_shifts_beside_the_defect_if_it_were_alone,_with_no_background_or_free_carriers,_as_a_point_charge_in_the_film's_calculated_static_permittivity_eV": 0.21, "mean_seconds_for_one_hole_on_16_vCPUs,_with_the_last_two_starting_from_r²SCAN's_orbitals": {"the start in PBEsol": 357, "r²SCAN": 586, "LAK": 578, "HSE06": 3361}, "run_times": ["r²SCAN ground state, with core levels and field gradients, in VASP, 2 runs (171 to 172 atoms): 902 to 1,137 s each on 16 vCPUs (AMD EPYC).", "single points with a core hole in r²SCAN, then LAK, then HSE06, in VASP, 2 runs (172 atoms): 4,622 to 5,145 s each on 16 vCPUs (AMD EPYC, Intel Xeon).", "LAK ground state, with core levels and field gradients, in VASP (172 atoms): 1,000 s on 16 vCPUs (AMD EPYC).", "HSE06 ground state, with core levels and field gradients, in VASP (172 atoms): 2,534 s on 16 vCPUs (AMD EPYC)."]}